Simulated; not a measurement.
{"formula": "LaZrSe3", "space_group": "Cmcm", "property": "electric field gradients and quadrupole couplings", "method": {"name": "r²SCAN+rVV10", "program": "dft", "known_error": "In our tests on 74 crystals, 83 quadrupole couplings of various elements lay typically 10% from the measured ones, and within 25% four times in five, though small ones can be far off."}, "notes": ["The gradients are for atoms at rest. Vzz is the tensor's principal value of largest size. A coupling is the size of eQVzz/h, for the isotope's tabulated quadrupole moment Q (Stone, IAEA, INDC(NDS)-0833, 2021). A site's number counts its element's sites in the structure's order."], "caution": "Some of these results are doubtful; see the notes after them.", "values": {"sites": {"La": {"Vzz_1e21_V_per_m2": -5.56, "asymmetry": 0.27, "Vzz_axis": "along a", "isotope": "139La", "quadrupole_coupling_size_MHz": 27.7, "highest_NQR_line_MHz": 5.89}, "Zr": {"Vzz_1e21_V_per_m2": -3.32, "asymmetry": 0.42, "isotope": "91Zr", "quadrupole_coupling_size_MHz": 14.1, "highest_NQR_line_MHz": 4.1}, "Se1": {"Vzz_1e21_V_per_m2": 3.28, "asymmetry": 0.63}, "Se2": {"Vzz_1e21_V_per_m2": -2.98, "asymmetry": 0.36}}}, "structure": {"cell": {"a": 3.969, "b": 12.691, "c": 9.904}, "sites": [["La", "4c", 0, 0.2472, 0.25], ["Zr", "4a", 0, 0, 0], ["Se", "4c", 0, 0.9277, 0.25], ["Se", "8f", 0, 0.3591, 0.558]], "relaxed_in": "r²SCAN+rVV10", "starting_structure": "a calculated one from the Open Quantum Materials Database"}, "ground_state": {"method": "r²SCAN+rVV10", "program": "dft", "energy_above_hull_meV_per_atom": 48, "magnetic_order": "none"}, "notes_on_the_results": {"notes": ["At Zr, Se1 and Se2, a coarser mesh of k-points may change the gradient by up to a quarter, or by 0.04 × 10²¹ V/m² where it is small."]}, "run_times": {"this_property": ["r²SCAN+rVV10 single point with electric field gradients, 2 runs (10 atoms): 22 s (800 k-points) and 51 s (1,800 k-points) on 16 vCPUs (AMD EPYC)."]}}